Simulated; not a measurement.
{"formula": "NH4TcO4", "space_group": "I4_1/a", "property": "band gap", "method": {"name": "HSE06, without phonons or spin–orbit coupling, but for the values that name the coupling", "program": "dft", "known_error": "In our tests on crystals of molecules or rare-gas atoms, HSE06's gap was 2 to 4.6 eV narrower than our G₀W₀'s and 3.8 narrower than one measured band gap, though 0.3 above one edge of absorption."}, "structure": {"origin_choice": 2, "cell": {"a": 5.692, "c": 12.951}, "sites": [["N", "4a", 0, 0.25, 0.125], ["H", "16f", 0.1119, 0.1532, 0.1701], ["Tc", "4b", 0, 0.25, 0.625], ["O", "16f", 0.1195, 0.0348, 0.7013]], "relaxed_in": "r²SCAN+rVV10", "starting_structure": "a measured one from the Crystallography Open Database"}, "values": {"band_gap_eV": 4.85, "gap_type": "direct", "valence_top_at": "Γ", "conduction_bottom_at": "Γ", "least_direct_gap_eV": 4.85, "band_gap_with_spin_orbit_eV": 4.85}, "ground_state": {"method": "r²SCAN+rVV10", "program": "dft", "energy_above_hull_meV_per_atom": 97, "band_gap_eV": 3.79, "magnetic_order": "none"}, "notes_on_the_results": {"notes": ["Spin–orbit coupling doesn't change the gap in r²SCAN on this structure, and so is taken not to change HSE06's.", "The remaining notes are on the crystal's structure and ground state.", "Its volume ends 5% smaller than in the measured structure from which it began. The calculation leaves out thermal and zero-point expansion."]}, "run_times": {"this_property": ["HSE06 single point with band energies (20 atoms, 32 k-points, bands at 2 k-points): 12 s on 16 vCPUs (AMD EPYC).", "r²SCAN single point, 2 runs (20 atoms): 6 s (4×4×4 k-mesh) and 10 s (200 k-points) on 4 vCPUs (AMD EPYC).", "r²SCAN single point with band energies (20 atoms, 4×4×4 k-mesh, bands at 44 k-points): 6 s on 16 vCPUs (AMD EPYC).", "r²SCAN single point with band energies (20 atoms, 4×4×4 k-mesh, bands at 3 k-points): 7 s on 4 vCPUs (AMD EPYC).", "r²SCAN+SOC single point with band energies (20 atoms, 4×4×4 k-mesh, with a search for the band edges over many further k-points): 6 s on 16 vCPUs (AMD EPYC).", "Together these used 7.9 vCPU-minutes.", "Of these, the runs added for a study of the band edges with spin–orbit coupling (methods run: r²SCAN, r²SCAN+SOC) used 4.7 vCPU-minutes.", "A calculation may also rest on runs that weren't added for it."]}}